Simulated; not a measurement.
{"formula": "Sr3IO6", "space_group": "R-3", "property": "electric field gradients and quadrupole couplings", "method": {"name": "r²SCAN", "program": "dft", "known_error": "In our tests on 74 crystals, 83 quadrupole couplings of various elements lay typically 10% from the measured ones, and within 25% four times in five, though small ones can be far off."}, "notes": ["The gradients are for atoms at rest. Vzz is the tensor's principal value of largest size. A coupling is the size of eQVzz/h, for the isotope's tabulated quadrupole moment Q (Stone, IAEA, INDC(NDS)-0833, 2021). A site's number counts its element's sites in the structure's order.", "Spin–orbit coupling is left out, which can move the gradients at and beside I. In our tests it moved some heavy elements' by next to nothing, and Bi's in Bi₂Se₃ by over half.", "The remaining notes are on the crystal's structure and ground state.", "The gap in r²SCAN is typically 20 to 30% too narrow, by our tests."], "caution": "Some of these results are doubtful; see the notes after them.", "structure": {"cell": {"a": 9.966, "c": 11.683}, "sites": [["Sr", "18f", 0.0397, 0.2737, 0.2093], ["I", "3a", 0, 0, 0], ["I", "3b", 0, 0, 0.5], ["O", "18f", 0.0244, 0.1645, 0.9046], ["O", "18f", 0.0275, 0.195, 0.4059]], "relaxed_in": "r²SCAN", "starting_structure": "a calculated one from the Alexandria database"}, "values": {"sites": {"Sr": {"Vzz_1e21_V_per_m2": -4.78, "asymmetry": 0.95, "isotope": "87Sr", "quadrupole_coupling_size_MHz": 35.3, "highest_NQR_line_MHz": 5.43}, "I1": {"Vzz_1e21_V_per_m2": -0.159, "asymmetry": 0.0, "Vzz_axis": "along c", "isotope": "127I", "quadrupole_coupling_size_MHz": 2.65, "highest_NQR_line_MHz": 0.794}, "I2": {"Vzz_1e21_V_per_m2": -4.1, "asymmetry": 0.0, "Vzz_axis": "along c", "isotope": "127I", "quadrupole_coupling_size_MHz": 68.2, "highest_NQR_line_MHz": 20.5}, "O1": {"Vzz_1e21_V_per_m2": 14.5, "asymmetry": 0.05, "isotope": "17O", "quadrupole_coupling_size_MHz": 8.95, "highest_NQR_line_MHz": 2.68}, "O2": {"Vzz_1e21_V_per_m2": 8.61, "asymmetry": 0.04, "isotope": "17O", "quadrupole_coupling_size_MHz": 5.33, "highest_NQR_line_MHz": 1.6}}}, "ground_state": {"method": "r²SCAN", "program": "dft", "energy_above_hull_meV_per_atom": 96, "magnetic_order": "none"}, "notes_on_the_results": {"notes": ["By Löwdin's projections, I1's p orbital along the axis of Vzz holds 0.82 electrons, and the two across it 0.83 each on average; I2's p orbital along the axis of Vzz holds 0.93 electrons, and the two across it 0.88 each on average. These counts move charge from anions to cations, so they compare only between sites with like neighbours, and to about 0.03 electron. In our tests an imbalance of under 0.2 electron followed the gradient poorly.", "Where the asymmetry is near 1, Vzz's sign and axis say little."]}, "run_times": {"this_property": ["r²SCAN single point with electric field gradients (20 atoms, 128 k-points): 7 s on 16 vCPUs (Intel Xeon).", "r²SCAN single point (20 atoms, 128 k-points): 9 s on 16 vCPUs (Intel Xeon).", "Together these used 4.3 vCPU-minutes."]}}